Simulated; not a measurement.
{"formula": "BaCu2BiSb", "space_group": "P4/nmm", "property": "optical response and colour of a metal", "method": {"name": "r²SCAN+rVV10", "program": "dft", "known_error": "In our tests on 21 metals, its reflectance near 633 nm missed the measured one by 4 percentage points in the median, but by 19 to 28 in copper, TiN and AuAl₂, and in an earlier test by 38 in VN."}, "notes": ["The spectrum is that of independent particles, without local fields or spin–orbit coupling. The free electrons' damping isn't calculated, but taken as 0.1 eV. The transitions between bands are smeared by 0.1 eV, and their lifetimes, which would smooth peaks and dips, are left out.", "A reflectance is a flat surface's at normal incidence, and the colour is that of its mirror reflection in daylight. They and ε are means over polarisations. The film is free-standing and has that mean ε, and the sunlight is AM1.5G. The sphere is far smaller than the wavelength, and a value for a range is a mean over photon energy. The dip is the lowest clear local minimum from 390 to 750 nm, and its place is only rough.", "r²SCAN+rVV10 puts the filled d bands of Cu too high, so any transitions from them begin too low, in a true metal by some tenths of an eV.", "The lowest plasmon is taken as the first energy at which ε₁ rises through zero with an ε₂ under 2, or under 5 if that zero is sharp. The strongest peak of energy loss can lie far higher. Over 8 eV ε₁ often grazes zero, so the plasmon can be many eV wide, and another zero could have counted. Its energy hasn't been tested against measurement."], "structure": {"origin_choice": 2, "cell": {"a": 4.722, "c": 10.839}, "sites": [["Ba", "2c", 0.25, 0.25, 0.2316], ["Cu", "2a", 0.75, 0.25, 0], ["Cu", "2c", 0.25, 0.25, 0.6391], ["Bi", "2b", 0.75, 0.25, 0.5], ["Sb", "2c", 0.25, 0.25, 0.8776]], "relaxed_in": "r²SCAN+rVV10", "starting_structure": "a calculated one from the Open Quantum Materials Database"}, "values": {"unscreened_plasma_energy_of_free_electrons_eV": 4.49, "least_unscreened_plasma_energy_over_polarisations_eV": 2.26, "polarisation_of_plasmon_and_onset": "across c", "lowest_plasmon_eV": 11.95, "interband_onset_eV": null, "reflectance_percent": {"450 nm": 49, "550 nm": 43, "633 nm": 38, "650 nm": 37}, "permittivity_at_633_nm": {"ε1": 9.7, "ε2": 9.8}, "dip_in_reflectance": {"wavelength_nm": 700, "reflectance_percent": 35}, "interband_ε2": {"0.5 eV": 39, "0.75 eV": 21, "1 eV": 12, "1.25 eV": 6.7, "1.5 eV": 4.9, "2 eV": 10, "3 eV": 14, "5 eV": 7.0}, "colour_CIELAB": {"L*": 71, "a*": -3, "b*": -6, "C*": 7}, "sunlight_absorbed_by_an_opaque_piece_percent": 49, "daylight_through_a_10_nm_film_percent": 30, "width_of_hyperbolic_range_eV": 0.32, "absorption_of_a_small_sphere_in_water_um2_per_um3": {"400 to 700 nm": 14, "700 to 1350 nm": 9.3}, "mean_interband_ε2_from_800_to_2500_nm": 14}, "ground_state": {"method": "r²SCAN+rVV10", "program": "dft", "energy_above_hull_meV_per_atom": 23, "magnetic_order": "none"}, "notes_on_the_results": {"notes": ["The free electrons' plasma energy is 4.49 eV (5.3 across c and 2.3 along c). The plasmon is given for light polarised across c, where the crystal conducts best. That polarisation's ε₁ first rises through zero at 1.70 eV, but with an ε₂ of 7.0 that is too damped to count as a plasmon. The lowest zero that is sharp, or has little loss, is the plasmon at 11.95 eV.", "Up to 8 eV, the mean ε₂ of the transitions between bands has a local peak of 16 at 2.6 eV. For light polarised across c, the ε₂ of the transitions between bands is already over 1 at 0.3 eV, the lowest energy that is looked at, so no onset is given. A clear window, in which it stays under 1 just above the plasmon, is looked for only where the plasmon lies under 5 eV.", "At 633 nm, depending on the polarisation, it reflects 36% across c and 44% along c, a contrast of 8 points.", "Between 0.5 and 5 eV, a small sphere of it in water absorbs with its most prominent peak at 1.59 eV, where its cross-section for each volume is 17 μm² per μm³ and ε is −2.9 + 6.7i for the polarisation that absorbs most. By 5 eV that cross-section has risen further, to 69. The sphere's plasmon needs ε₁ near −3.5 and a small ε₂.", "From 1.13 eV to 1.45 eV the crystal is hyperbolic: ε₁ is negative for one polarisation and positive for another, and in both larger in size than ε₂. The loss matters least at 1.22 eV, where ε is −17 + 11i across c and 5.9 + 3.6i along c. Its lower end is set by the positive ε₁, and just beyond it ε is 4.0 + 4.3i along c. Its upper end is set by the negative ε₁, and just beyond it ε is −7.0 + 7.2i across c.", "The remaining notes are on the crystal's structure and ground state.", "The crystal's relaxation began in space group P2_1/m with 10 atoms in the primitive cell, and ended within 0.03 Å of the higher symmetry of space group P4/nmm."]}, "run_times": {"this_property": ["r²SCAN+rVV10 single point with independent-particle optics (10 atoms, 252 k-points, 126-point k-mesh for the optics, 158 bands, k·p interpolation between the k-points): 38 s on 16 vCPUs (AMD EPYC)."]}}